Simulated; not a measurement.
{"material": "amorphous B₀.₆Lu₀.₄O₁.₀₉N₀.₂₇ on SiGe", "family": "amorphous insulators on silicon, germanium and other cubic channels", "design": {"channel": "SiGe", "host": "B", "guest": "Lu", "share": 0.4, "nitrogen": 0.2}, "what": "band alignment of amorphous B₀.₆Lu₀.₄O₁.₀₉N₀.₂₇ and SiGe(001), as the mean of 10 stacks", "method": "A stack is periodic, with two abrupt interfaces on SiGe(001), and has no native oxide, interlayer, hydrogen or fixed charge. The insulator has just enough extra anions to take the electrons of the faces' cut bonds. The channel is an unstrained, ordered cell of eight atoms, and not a random alloy. The insulator was melted and quenched between the faces by the learned potential PET-MAD, with every mass set to 25 u, under restraints that keep the channel whole, its back bonds free of anions, the anions apart and the film unpolarised. Then r²SCAN relaxed it for up to about eight steps at one k-point, with the channel's inner planes held, and lined up the two sides by the potentials at their atoms. The insulator's edges are medians over 6 cells of the glass alone, which PET-MAD quenched and r²SCAN relaxed. They are from PBE0 with 1/ε∞ of exact exchange, in one snapshot of PET-MAD's zero-point and 300 K vibrations. The channel's edges are HSE06's at r²SCAN's lattice, with the valence edge raised as spin–orbit coupling raises r²SCAN's. The code is our DFT code, but for the channel's lattice and spin–orbit shift and the glass's ε∞, which are VASP's. The optical permittivity is from r²SCAN in VASP.", "check_against_measurements": {"summary": "This method failed its check, against internal photoemission from one group on 12 channels and photoemission from seven groups on silicon. Between channels, a change in the insulator's conduction edge over the channel's valence edge was 0.68 eV off (root mean square), where 0.5 was allowed and predicting no change gives 0.70. A change of insulator was 0.69 eV off for electrons, against 0.64, and 0.87 for holes, against 0.92. Without silica, both were about twice as far off as predicting no change. Against internal photoemission, the conduction edges of insulators other than silica lay 0.5 eV too low on silicon, on average, and 0.5 eV too high on germanium. Barriers for holes were 0.7 eV too high on average, and Al₂O₃'s and HfO₂'s on silicon 0.9 to 2.3 eV too high. Nine of the alloy channels weren't compared, SiGe among them. The channel's gap, which the barrier for electrons subtracts, is unchecked, as are the density, the permittivity and the bonds.", "properties": {}}, "caveats": ["The potential feels no long-range field, and it sets where the ions near the interface end up, and so the interface's dipole. Melting eight pairs again in r²SCAN moved their mean barriers by up to 0.7 eV, and the standard errors leave that out.", "A stack has a gap if r²SCAN gives it over 0.3 eV at its one k-point. The others are averaged in, and the mean is unsound if they are the majority.", "By our own rule, a cell is partly crystallised if its cations' strongest Bragg peak is over half a perfect crystal's. Glassy ones have 0.15 to 0.4 of it, and some lie between.", "The hybrid's gaps of these glasses can miss those of real films by about 2 eV either way. Silica's is 9.9 eV against a measured 8.9 (Afanas'ev and Stesmans, 2000)."], "percent_of_stacks_with_a_gap": 40.0, "channel_gap_ev": 0.881, "values": {"electron_barrier_ev": null, "hole_barrier_ev": null, "insulator_gap_ev": 6.143, "density_g_cm3": 5.568, "optical_permittivity": 3.117}, "standard_errors_of_sampling": {"electron_barrier_ev": 0.148, "hole_barrier_ev": 0.181, "insulator_gap_ev": 0.137, "density_g_cm3": 0.09, "optical_permittivity": 0.035}, "standard_deviation_between_stacks_ev": 0.443, "with_the_glass_edges_from": {"r2scan": {"electron_barrier_ev": null, "hole_barrier_ev": null}, "hse06": {"electron_barrier_ev": null, "hole_barrier_ev": null}, "dielectric_dependent_pbe0_at_rest": {"electron_barrier_ev": null, "hole_barrier_ev": null}}, "partly_crystallised_but_counted_with_the_rest": {"stacks": "0 of 10", "cells_of_the_glass": "0 of 6"}, "definitions": "The barrier for holes is the channel's valence edge less the insulator's, and that for electrons is the insulator's conduction edge less the channel's. By our own rule, the glass's valence edge passes over one filled level for every 20 anions, which in oxides usually puts it 0.2 to 0.7 eV under the highest, and with nitrogen can put it further. Its conduction edge passes over up to as many empty levels that are spread over fewer than ten atoms.", "notes_on_the_results": {"why_null": "Most of this design's stacks have no gap, so charge can cross their interfaces and pin the line-up. The mean barriers are left null, as are those of each stack with no gap."}, "run_times": ["r²SCAN and HSE06 on the channel's crystal in our DFT code (8 atoms): 40 s on 16 vCPUs (AMD EPYC).", "melt, quench and vibrations of the glass with PET-MAD, 6 runs (118 atoms): 3,430 to 3,648 s each on 4 vCPUs (AMD EPYC).", "r²SCAN relaxation of the glass in our DFT code, 6 runs (118 atoms): 251 to 971 s each on 16 vCPUs (AMD EPYC, Intel Xeon).", "levels of the glass in our DFT code, once with HSE06 and twice with dielectric-dependent PBE0, 6 runs (118 atoms): 311 to 1,486 s each on 16 vCPUs (AMD EPYC, Intel Xeon).", "melt and quench of the insulator on the channel with PET-MAD, 10 runs (244 atoms): 1,081 to 1,973 s each on 16 vCPUs (AMD EPYC, Intel Xeon).", "r²SCAN relaxation of the stack in our DFT code, 10 runs (244 atoms): 252 to 911 s each on 16 vCPUs (AMD EPYC, Intel Xeon)."]}